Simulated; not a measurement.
{"fragment": "SiH3N(CH3)2", "formula": "SiC2H9N", "face": "ScSi(010)", "about": "Part of a network of reactions for the thermal atomic layer deposition of ScSi on itself. The slab was cut from the crystal at rev-vdW-DF2's lattice (a = 3.975, b = 9.870, c = 3.658 Å), and is 7.6 Å thick, with its lowest 50% of atoms held and Sc and Si outermost. In rev-vdW-DF2 it had the lowest surface energy of 26 endings of 9 low-index faces that aren't polar, each in its smallest cell, at chemical potentials midway between those of the film's equilibria with its two neighbouring solids. In rev-vdW-DF2's tests of this slab with Cl, CO and an adatom, a finer k-mesh than the energies' moved an energy of adsorption by up to 0.01 eV (0.6%), a wider cell (where the site was the same) by 0.007 eV (0.3%), and more held layers by 0.02 eV (1.1%), where the percentages are of those energies' mean size. Its low work function can bring the program's warning of density in the vacuum, but 7.5 Å more vacuum moved the energies of HN(CH₃)₂, CH₃ and Br by at most 0.001 eV (0.1% of their binding).", "method": "Plane-wave PAW DFT. rev-vdW-DF2 made the structures and vibrations, from starts that learned potentials proposed, and r²SCAN+rVV10, optB88-vdW and RPBE are single points on those structures. optB88-vdW is close kin to rev-vdW-DF2, so their agreement shows little, and RPBE has no dispersion, so it binds large fragments too weakly. A star marks what is adsorbed. Each fragment is alone in its cell on a clean face, where a film that grows is crowded and rough. Energies are electronic, with no zero-point energy unless they say so. The slab is Sc32Si32, with its lowest 32 atoms held, in a cell of 1.16 nm² by 25 Å, with a dipole correction. Its k-mesh is 2×2 shifted for structures and 3×3 for energies, which are extrapolated from a Gaussian smearing of 0.2 eV. Each energy had a search for lower electronic states. rev-vdW-DF2's also tested for a magnet, and the other methods have spin only where it found one. Free molecules and solids were relaxed in rev-vdW-DF2 too, in cells and meshes of their own, and each method has one cutoff for them and the slab. Atoms count as bonded within 1.22 times the sum of their covalent radii plus 0.1 Å, and hollows of different stacking aren't told apart. Wavenumbers are with the slab held still, so by the reduced mass the stretch of a bond to one of its atoms is too low, by up to about half where that atom is much the lighter.", "search": "The learned potential PET-MAD relaxed 112 starts, which were made by bringing the free molecule down onto the face, and as that could put its centre on the slab, 48 more that were docked. It then tried 64 changes to the lowest. Another learned potential relaxed 144 more starts. DFT relaxed 5 of the proposed structures.", "known_errors": ["Against 9 binding energies of H, O and small molecules on Ru, Rh and Ir, derived from measurements, the mean absolute error was 0.33 eV (29% of the mean size) in rev-vdW-DF2, 0.49 (43%) in r²SCAN+rVV10, 0.33 (29%) in optB88-vdW and 0.29 (25%) in RPBE. In rev-vdW-DF2, all of them were too strong. RPBE's error is mostly that of NH₃ and two alkanes, which it binds too weakly or not at all. In rev-vdW-DF2, 7 differences between them of over 0.2 eV (0.61 on average) were 25% off, and 100% had the right sign. So rev-vdW-DF2 missed our pass mark (0.2 eV and 25%, with differences under 50% off and 85% right in sign). Trends between faces are barely tested. No measured case had a halogen, a precursor or a large ligand, or was on Mo or a compound.", "A random 75 early fragments were searched again, about three times as hard and from another seed. In rev-vdW-DF2 that found a state over 0.1 eV lower (3% of a mean formation energy) in 6 of them, by at most 0.8 eV. The larger ones among them had had about 50 to 65 starts on PET-MAD, where later ones have 112."], "first_starts_that_became_something_else_on_PET-MAD": {"SiH2N(CH3)2* + H*": 5}, "adsorption_energy_eV": {"reaction": "SiH3N(CH3)2(g) → SiH3N(CH3)2*", "rev-vdW-DF2": -1.72, "r²SCAN+rVV10": -1.85, "optB88-vdW": -1.73, "RPBE": -0.61, "range": "1.24 eV, 84% of their mean size (0.13 eV without RPBE)", "signs": "agree"}, "formation_energy_eV": {"reaction": "2 CH4(g) + NH3(g) + SiH4(g) → SiH3N(CH3)2* + 3 H2(g)", "rev-vdW-DF2": -0.1, "r²SCAN+rVV10": 0.0, "optB88-vdW": -0.16, "RPBE": 1.52, "range": "1.68 eV, 378% of their mean size (0.16 eV without RPBE)", "signs": "differ, but only by RPBE's"}, "desorption": {"about": "Whole, by detailed balance with an ideal gas, assuming that every collision sticks with no barrier, on 15 sites a nm². It may react sooner. The adsorbate's atoms vibrate harmonically on a rigid slab, with imaginary modes and those under 50 cm⁻¹ raised to that, which understates the entropy of what is loosely bound.", "°C": [200, 300, 400], "rev-vdW-DF2_zero_point_change_on_adsorbing_eV": 0.0, "free_energy_of_adsorption_at_10_Pa_eV": {"rev-vdW-DF2": [-0.31, -0.01, 0.28], "r²SCAN+rVV10": [-0.44, -0.15, 0.14], "optB88-vdW": [-0.33, -0.03, 0.26]}, "log10_rate_constant_per_s": {"rev-vdW-DF2": [0.7, 3.8, 6.0], "r²SCAN+rVV10": [-0.7, 2.6, 5.0], "optB88-vdW": [0.5, 3.7, 5.8], "range": [1.4, 1.2, 1.0]}, "unbound_at_this_structure_or_too_weakly_bound_for_a_rate_in": ["RPBE"]}, "in_rev-vdW-DF2": {"bonded": "N to 1 Sc; Si to 4 Sc and 1 Si; H to 1 Sc (×3)", "bonds_to_the_slab_Å": {"N5–Sc(s)": [2.43], "Si10–Si(s)": [2.33], "Si10–Sc(s)": [3.05, 3.08, 3.09, 3.09], "H11–Sc(s)": [2.09], "H12–Sc(s)": [2.28], "H13–Sc(s)": [2.08]}, "own_bonds_Å": {"C1–N5": 1.48, "N5–C6": 1.48, "N5–Si10": 1.86, "Si10–H11": 1.62, "Si10–H12": 1.58, "Si10–H13": 1.62}, "bader_charge_e": -0.9, "bader_charges_e": {"C1": 0.3, "N5": -1.38, "C6": 0.3, "Si10": 1.95}, "work_function_eV": {"clean": 2.93, "with_it": 2.9}, "d_band_centre_of_the_bonded_atoms_when_clean_eV": 1.38, "largest_move_of_a_slab_atom_Å": 0.29, "wavenumbers_cm-1": "87 98 126 143 174 194 204 290 364 379 401 488 552 573 892 938 1012 1023 1044 1081 1100 1126 1132 1205 1384 1406 1415 1431 1435 1451 1464 1502 1661 2878 2883 2931 2944 3026 3035", "poses_and_their_eV_above_it_on_the_structures_mesh": [["N to 1 Sc; Si to 4 Sc and 1 Si; H to 1 Sc (×3)", 0.0], ["N to 1 Sc; Si to 2 Sc and 1 Si; H to 1 Sc (×2)", 0.13], ["N to 1 Sc; Si to 2 Sc; H to 1 Sc", 0.16]], "structure_Å": "C1 0.00 0.00 3.08; H2 -0.37 0.90 2.58; H3 -0.37 -0.01 4.13; H4 1.10 0.06 3.11; N5 -0.42 -1.22 2.36; C6 0.06 -2.38 3.13; H7 1.16 -2.37 3.17; H8 -0.32 -2.36 4.17; H9 -0.25 -3.32 2.66; Si10 -2.13 -1.27 1.62; H11 -2.23 0.34 1.86; H12 -3.66 -1.33 2.04; H13 -2.08 -2.87 1.83; Sc(s) 0.52 -1.24 0.12; Si(s) -2.14 -1.26 -0.71; Sc(s) -2.33 1.39 0.05; Sc(s) -4.80 -1.29 0.08; Sc(s) -1.95 -3.92 0.04"}, "doubts": ["Some of these results are doubtful; see the notes after them."], "notes_on_the_results": {"doubts": ["In DFT 1 of its 5 starts didn't stay whole, and the lowest of those became SiH2N(CH3)2* + H*, so this minimum may be a high and short-lived one, whose energy is no guide to how strongly the face binds it."]}, "run_times": ["a search for a fragment's poses with the learned potential PET-MAD (77 atoms): 629 s on 16 vCPUs (AMD EPYC).", "relaxations with a learned potential, and not DFT (77 atoms): 42 s on one shared H100.", "rev-vdW-DF2 relaxation of a slab, 6 runs (64 to 77 atoms): 66 to 274 s each on 16 vCPUs (AMD EPYC, Intel Xeon).", "rev-vdW-DF2 single point on a slab, with a search for lower electronic states, 3 runs (64 to 77 atoms): 26 to 336 s each on 16 vCPUs (AMD EPYC, Intel Xeon).", "r²SCAN+rVV10 single point on a slab, with a search for lower electronic states, 2 runs (64 to 77 atoms): 99 to 158 s each on 16 vCPUs (AMD EPYC, Intel Xeon).", "optB88-vdW single point on a slab, with a search for lower electronic states, 2 runs (64 to 77 atoms): 34 to 43 s each on 16 vCPUs (AMD EPYC).", "RPBE single point on a slab, with a search for lower electronic states, 2 runs (64 to 77 atoms): 48 to 59 s each on 16 vCPUs (Intel Xeon).", "rev-vdW-DF2 force constants of an adsorbate by finite differences in the DFT code, 3 runs (77 atoms): 232 to 690 s each on 16 vCPUs (AMD EPYC, Intel Xeon)."]}